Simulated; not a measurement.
{"formula": "Ca3BiN", "space_group": "Pm-3m", "property": "electric field gradients and quadrupole couplings", "method": {"name": "r²SCAN", "program": "dft", "known_error": "In our tests on 74 crystals, 83 quadrupole couplings of various elements lay typically 10% from the measured ones, and within 25% four times in five, though small ones can be far off."}, "notes": ["The gradients are for atoms at rest. Vzz is the tensor's principal value of largest size. A coupling is the size of eQVzz/h, for the isotope's tabulated quadrupole moment Q (Stone, IAEA, INDC(NDS)-0833, 2021).", "Spin–orbit coupling is left out, which can move the gradients at and beside Bi. In our tests it moved some heavy elements' by next to nothing, and Bi's in Bi₂Se₃ by over half.", "The remaining notes are on the crystal's structure and ground state.", "The ground state's two gaps alone don't show whether spin–orbit coupling has inverted the bands.", "Without spin–orbit coupling, the gap in r²SCAN of a compound of Pb, Bi or Po can be far wider than the real one, as it is in PbTe and Bi₂Te₃.", "With spin–orbit coupling a gap in r²SCAN is usually too narrow, unless the bands are inverted, so it needn't be nearer the real one than the gap without."], "structure": {"cell": {"a": 4.885}, "sites": [["Ca", "3c", 0, 0.5, 0.5], ["Bi", "1a", 0, 0, 0], ["N", "1b", 0.5, 0.5, 0.5]], "relaxed_in": "r²SCAN", "starting_structure": "a measured one from the Crystallography Open Database"}, "values": {"sites": {"Ca": {"Vzz_1e21_V_per_m2": -9.08, "asymmetry": 0.0, "Vzz_axis": "along ⟨100⟩ (towards a neighbouring N)", "isotope": "43Ca", "quadrupole_coupling_size_MHz": 8.95, "highest_NQR_line_MHz": 1.92}, "Bi": {"Vzz_1e21_V_per_m2": 0.0}, "N": {"Vzz_1e21_V_per_m2": 0.0}}}, "ground_state": {"method": "r²SCAN", "program": "dft", "energy_above_hull_meV_per_atom": 0, "magnetic_order": "none"}, "run_times": {"this_property": ["r²SCAN single point with electric field gradients (5 atoms, 500 k-points): 4 s on 4 vCPUs (AMD EPYC)."]}}